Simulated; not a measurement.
{"formula": "EuRu4Sb12", "space_group": "Im-3", "property": "sound speeds, the Debye temperature, and rough estimates of the thermal conductivity", "method": {"name": "Christoffel's equation for sound, starting from the crystal as relaxed in r²SCAN", "program": "dft", "run_in": "r²SCAN", "by_quantity": ["Debye temperature, longitudinal speed of sound, transverse speed of sound: r²SCAN, from the elastic constants"], "in_general": "The elastic constants, from strained cells in the ground state's own method, give the speeds and the Debye temperature. Cahill's model gives the conductivity of a glass, and Slack's formula a rough one for the crystal, with no scattering calculated and the anharmonicity guessed from Poisson's ratio. In our test on 51 measured crystals, with r²SCAN's elastic constants, Slack's was typically off by a factor of 2.6, either way. The ground state's own program gives the stresses. Our own scripts fit the elastic constants to them, and apply the published formulas."}, "values": {"longitudinal_sound_speed_of_a_polycrystal_in_km/s": 4.54, "shear_sound_speed_of_a_polycrystal_in_km/s": 2.5, "Debye_mean_of_the_sound_speeds_in_km/s": 2.77, "highest_sound_speed_in_any_direction_in_km/s": 4.87, "lowest_sound_speed_in_any_direction_in_km/s": 2.25, "acoustic_impedance_of_a_polycrystal_in_MRayl": 37.4, "Debye_temperature_from_the_elastic_constants_in_K": 286, "least_lattice_thermal_conductivity_at_300_K_by_Cahill's_model_in_W/(m_K)": 0.6, "lattice_thermal_conductivity_at_300_K_by_Slack's_formula_in_W/(m_K)": null}, "structure": {"cell": {"a": 9.341}, "sites": [["Eu", "2a", 0, 0, 0], ["Ru", "8c", 0.25, 0.25, 0.25], ["Sb", "24g", 0, 0.1581, 0.3421]], "relaxed_in": "r²SCAN", "starting_structure": "a calculated one from the Materials Project"}, "notes_on_the_results": {"notes": ["Sound, from the elastic constants by the DFT code's r²SCAN: in a polycrystal 4.54 km/s lengthwise and 2.50 in shear, from a bulk modulus of 101 GPa, a shear modulus of 51.3 GPa and a density of 8.22 g/cm³. Its acoustic impedance is 37.4 MRayl.", "The three waves' speeds in km/s are 4.87, 2.25 and 2.25 along a. Over all directions they range from 2.25 to 4.87.", "Debye temperature: 286 K, from a mean speed of 2.77 km/s, which is over the single crystal's directions and weights the slowest waves most.", "Cahill's model gives 0.60 W/(m K) at 300 K for the conductivity that its lattice would have as a glass, which is roughly the least that it could have.", "In r²SCAN it is a metal, whose electrons carry and scatter heat, so Slack's estimate is left out."]}, "run_times": {"this_calculation": ["r²SCAN relaxation in a fixed cell for the elastic constants, 3 runs (17 atoms, 9×9×9 k-mesh, spin-polarised): from 2.0 min (3 steps) to 34 min (5 steps) on 16 vCPUs, summing to 47 min."]}}